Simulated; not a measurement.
{"formula": "Bi2MoO6", "space_group": "Pca2_1", "property": "band gap", "method": {"name": "HSE06, without phonons or spin–orbit coupling, but for the values that name the coupling", "program": "dft", "known_error": "In our tests on 25 oxides of early transition metals to which it gave 2 to 4 eV, HSE06 missed the measured gap, mostly an edge of absorption, by 0.4 eV on average, and was usually too wide."}, "notes": ["HSE06's band edges were sought on its k-mesh, at points where the ground state's bands lie at or near their edges, and where its own levels pointed to a narrower gap. So a place that symmetry doesn't fix is usually taken from those bands, and is only rough.", "The change that spin–orbit coupling makes to the gap is from HSE06 made self-consistent with it.", "Coordinates of k are in the reciprocal axes of the conventional cell."], "caution": "The crystal's structure or ground state is in some doubt; see the notes after the results.", "structure": {"cell": {"a": 5.54, "b": 16.318, "c": 5.551}, "sites": [["Bi", "4a", 0.0256, 0.0772, 0.0126], ["Bi", "4a", 0.0234, 0.5771, 0.5], ["Mo", "4a", 0.0073, 0.7496, 0.9806], ["O", "4a", 0.0723, 0.6431, 0.8836], ["O", "4a", 0.0816, 0.1445, 0.4004], ["O", "4a", 0.1973, 0.272, 0.7145], ["O", "4a", 0.2228, 0.7713, 0.6375], ["O", "4a", 0.2352, -0.0003, 0.7257], ["O", "4a", 0.2356, 0.4997, 0.211]], "relaxed_in": "r²SCAN", "starting_structure": "a measured one from the Crystallography Open Database"}, "values": {"band_gap_eV": 3.21, "gap_type": "indirect", "valence_top_at": "Γ", "conduction_bottom_at": "near k = (0.2, 0, 0)", "least_direct_gap_eV": 3.24, "least_direct_gap_at": "near k = (0.16, 0, 0)", "band_gap_with_spin_orbit_eV": 3.2, "least_direct_gap_with_spin_orbit_eV": 3.23}, "measured": ["The measured optical gap is 2.73 eV, from a Tauc plot for direct transitions, at an unstated temperature, by diffuse reflectance, on a powder of nanoparticles, taken here to be of the form with space group Pca2_1 (Tsay et al., Molecules, 2024).", "A measured optical gap includes the effect of vibrations, which usually narrow it, by as much as 1 eV in the widest gaps. The exciton's binding lowers it too, and only some calculations include that. It can lie above a calculated one where the gap is indirect or forbidden, or where it is read from a Tauc plot, which depends on the kind of transition that is assumed.", "Measured: band gap 2.7 eV (approximate value).", "Measured: optical gap 2.84 eV (γ, powder, direct-gap Kubelka-Munk plot, 16 nm crystallites, diffuse reflectance).", "Measured: optical gap 2.72 eV (direct transition assumed, diffuse reflectance Tauc plot)."], "ground_state": {"method": "r²SCAN", "program": "dft", "energy_above_hull_meV_per_atom": 0, "band_gap_eV": 2.39, "band_gap_with_spin_orbit_eV": 2.39, "magnetic_order": "none"}, "notes_on_the_results": {"notes": ["At their nearest, the two edges' k-points lie 0.23 Å⁻¹ apart.", "The remaining notes are on the crystal's structure and ground state.", "Only estimates put some other structures of this formula higher, so one may still be lower. They rest partly on a stored DFT result in the DFT code's r²SCAN+rVV10, shifted by a fit to the scale of the DFT code's r²SCAN, and partly on a structure that a learned potential relaxed, and DFT didn't."]}, "run_times": {"this_property": ["HSE06 single point with band energies, 2 runs (36 atoms, bands at 2 k-points): 65 s (9 k-points) and 87 s (18 k-points) on 16 vCPUs (AMD EPYC).", "HSE06+SOC single point with band energies (36 atoms, 9 k-points, bands at 2 k-points): 14 min on 8 vCPUs (AMD EPYC).", "Together these used 2.5 vCPU-hours."]}}